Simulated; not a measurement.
{"formula": "La2O2S", "space_group": "P-3m1", "property": "the gap and the moments in a hybrid functional", "method": {"name": "a hybrid functional, starting from the crystal as relaxed in r²SCAN", "program": "dft", "settings": {"hybrid": "PBE0"}, "run_in": "PBE0", "as_run": ["The DFT code calculated the crystal as relaxed in r²SCAN, with no atom moved, in PBE0, which has 25% exact exchange at every range, with the rest of exchange and correlation from PBE."], "in_general": "Bands and any moments are made self-consistent in the hybrid from the ground state's magnetic order, with atoms held and without spin–orbit coupling. The less a crystal screens, the more exact exchange it needs. In our tests against 125 nonmagnetic solids' measured gaps, HSE06 was mostly nearer where PBE0 gave under 5 eV, which averaged 0.5 too wide. PBE0 was nearer above. Beyond 6.5 eV both fell short. The DFT code gives the levels and the moments, and our own scripts find the band edges among them."}, "notes": ["The DFT code calculated the crystal as relaxed in r²SCAN, with no atom moved, in PBE0, which has 25% exact exchange at every range, with the rest of exchange and correlation from PBE."], "structure": {"cell": {"a": 4.059, "c": 6.963}, "sites": [["La", "2d", "1/3", "2/3", 0.2807], ["O", "2d", "1/3", "2/3", 0.6277], ["S", "1a", 0, 0, 0]], "relaxed_in": "r²SCAN", "starting_structure": "a measured one from the Crystallography Open Database"}, "values": {"band_gap_by_PBE0_in_eV": 4.83}, "notes_on_the_results": {"notes": ["Band gap (PBE0): 4.83 eV, indirect, from A to K. The least direct gap is 5.13 eV, at Γ. r²SCAN's own gap is 3.38 eV, and its least direct gap is 3.57 eV."]}, "run_times": {"this_calculation": ["PBE0 single point with band energies (5 atoms, 75 k-points, bands at 5 k-points): 9 s on 16 vCPUs (AMD EPYC)."]}}